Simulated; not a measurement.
{"formula": "Cu3SbSe4", "space_group": "I-42m", "property": "relaxed structure and ground state", "method": {"name": "PBE0", "program": "dft", "in_general": "The crystal is relaxed with density functional theory in a plane-wave PAW code, using PBE0, a hybrid functional with a quarter of exact exchange, with spin. DFT starts from a learned potential's guess (PET-MAD or PET-OMat) where that lies near the starting structure, and from the starting structure too where the guess goes far. A few collinear magnetic orders are tried wherever a moment survives, and the relaxation keeps the starting symmetry unless such an order lowers it. All this is at 0 K, for perfectly ordered crystals, without zero-point energy, spin–orbit coupling, a Hubbard U or long-range dispersion forces. Here r²SCAN relaxes each crystal first and searches its magnetic orders. PBE0 then relaxes it again on a coarser k-mesh, and its energy is corrected to the usual mesh by the change that r²SCAN shows between the two. In HSE06, where we tested it, that leaves an error of about 2 meV per atom in an insulator, and up to 20 in a metal. Where both functionals give a crystal no moments and a gap of over 0.15 eV, and r²SCAN shows that the coarser mesh displaces its structure, that is corrected in the same way."}, "structure": {"cell": {"a": 5.685, "c": 11.335}, "sites": [["Cu", "2a", 0, 0, 0], ["Cu", "4d", 0, 0.5, 0.25], ["Sb", "2b", 0, 0, 0.5], ["Se", "8i", 0.2435, 0.2435, 0.1304]], "relaxed_in": "PBE0", "starting_structure": "a measured one from the Crystallography Open Database", "before_relaxation": {"space_group": "I-42m", "cell": {"a": 5.661, "c": 11.28}, "sites": [["Cu", "2a", 0, 0, 0], ["Cu", "4d", 0, 0.5, 0.25], ["Sb", "2b", 0, 0, 0.5], ["Se", "8i", 0.2421, 0.2421, 0.1313]]}}, "values": {"volume_Å3_per_atom": 22.89, "density_g_per_cm3": 5.7, "formation_energy_eV_per_atom": -0.29, "band_gap_eV": 0.89, "least_direct_gap_eV": 0.89, "magnetic_order": "none"}, "measured": ["Measured at an unlisted temperature: a = 5.661 Å and c = 11.280 Å (Zeitschrift für Kristallographie 209, 685, 1994; COD 8104120). The relaxed volume is 1.3% larger. In the measured cell, the relaxed fractional coordinates put every atom within 0.02 Å of its measured place."], "notes_on_the_results": {"notes": ["Relaxed Cu₃SbSe₄: space group I-42m, 8 atoms in the primitive cell, 22.89 Å³ per atom, 5.70 g/cm³", "Neighbours: Cu1 has 4 Se at 2.45 Å [CuSe₄ tetrahedron]. Cu2 has 4 Se at 2.42 Å [CuSe₄ tetrahedron]. Sb has 4 Se at 2.54 Å [SbSe₄ tetrahedron]. Se has 3 Cu (2 at 2.42 and 1 at 2.45 Å) and 1 Sb at 2.54 Å.", "Formation energy: −0.290 eV per atom, from fcc Cu (space group Fm-3m), rhombohedral Sb (space group R-3m) and trigonal Se (space group P3_121).", "Magnetism: no moments. No lower state with moments came from a search in r²SCAN, or from a start with high spins in PBE0.", "PBE0 began from r²SCAN's result, and ran on a coarser k-mesh. r²SCAN makes this crystal a metal, unlike PBE0, so it can't correct the energy for that mesh, which may leave it off by up to about 20 meV per atom.", "r²SCAN had relaxed the crystal to 22.63 Å³ per atom.", "Band gap (PBE0): 0.89 eV, direct, at Γ. On this structure r²SCAN has no gap."]}, "run_times": {"this_calculation": ["r²SCAN single point, 7 runs (8 atoms): from 9 s (75 k-points) to 88 s (200 k-points, spin-polarised, light settings) on 4 vCPUs, summing to 3.6 min.", "r²SCAN relaxation (8 atoms, 200 k-points, 3 steps): 30 s on 4 vCPUs (AMD EPYC).", "PBE0 single point, 6 runs (8 atoms, 75 k-points): from 24 s to 4.8 min (spin-polarised) on 16 vCPUs, summing to 11 min.", "PBEsol+U single point (8 atoms, 16 k-points, spin-polarised): 7 s on 4 vCPUs (Intel Xeon).", "PBE0 relaxation (8 atoms, 75 k-points, 5 steps): 3.9 min on 16 vCPUs (Intel Xeon).", "r²SCAN single point with band energies, 3 runs (8 atoms, 245 k-points): from 23 s (bands at 9 k-points) to 52 s (bands at 105 k-points) on 4 vCPUs (Intel Xeon), summing to 1.7 min.", "r²SCAN single point with band energies (8 atoms, 245 k-points, bands at 392 k-points): 27 s on 16 vCPUs (AMD EPYC).", "PBE0 single point with band energies, 2 runs (8 atoms, 75 k-points): 38 s (bands at 1 k-point) and 52 s (bands at 3 k-points) on 16 vCPUs (AMD EPYC).", "Together these used 4.9 vCPU-hours."]}}